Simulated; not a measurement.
{"step": "Al(CH3CH(CH2)CH3)I* → Al(CH3CH(CH2)CH3)* + I*", "abbreviations": {"CH3CH(CH2)CH3": "isobutyl, C4H9"}, "face": "θ-CuAl₂(101)", "about": "Part of a network of reactions for the thermal atomic layer deposition of CuAl2 on itself. The slab was cut from the crystal at rev-vdW-DF2's lattice (a = 6.044, c = 4.870 Å), and is 6.3 Å thick, with its lowest 42% of atoms held and Al and Cu outermost. In rev-vdW-DF2 its surface energy is 20% above that of the lowest face that was tried, (001), at chemical potentials midway between those of the film's equilibria with its two neighbouring solids. In rev-vdW-DF2's tests of this slab with Cl, CO and an adatom, a finer k-mesh than the energies' moved an energy of adsorption by up to 0.03 eV (2.5%), a wider cell (where the site was the same) by 0.01 eV (1.1%), and more held layers by 0.11 eV (10.4%), where the percentages are of those energies' mean size. By rev-vdW-DF2's static energies this ending would take up more Al even at the film's Al-poor limit, so a lone fragment here binds to a face that would probably be partly covered. The film is taken to be this form of the crystal, though it may grow in another, or be amorphous.", "method": "Plane-wave PAW DFT in our DFT code. rev-vdW-DF2 made the structures and vibrations, from starts that learned potentials proposed, and r²SCAN+rVV10, optB88-vdW and RPBE are single points on those structures. optB88-vdW is close kin to rev-vdW-DF2, so their agreement shows little, and RPBE has no dispersion, so it binds large fragments too weakly. A star marks what is adsorbed. Each fragment is alone in its cell on a clean face, where a film that grows is crowded and rough. Energies are electronic, with no zero-point energy unless they say so. The slab is Al48Cu24, with its lowest 30 atoms held, in a cell of 1.41 nm² by 25 Å, with a dipole correction. Its k-mesh is 2×2 shifted for structures and 3×3 shifted for energies, which are extrapolated from a Gaussian smearing of 0.2 eV. Each energy had a search for lower electronic states. rev-vdW-DF2's also tested for a magnet, and the other methods have spin only where it found one. Wavenumbers are with the slab held still, so by the reduced mass the stretch of a bond to one of its atoms is too low, by up to about half where that atom is much the lighter. Reactants and products are each at their lowest found, and apart, from runs that aren't among those timed here. Atoms count as bonded within 1.22 times the sum of their covalent radii plus 0.1 Å, and hollows of different stacking aren't told apart.", "search": "The learned potential PET-MAD began 18 scans and 40 guesses with the bonds half made, and refined the lowest, which it also tried at 24 other places. Another learned potential climbed from 32 copies of the lowest tops. DFT tried 5 of the lowest paths, and a lower one may exist. Moves between sites and conformers are taken to be faster than the step. One calculator jumped between all these structures, which is the likely cause of any warning on its trajectory's energy.", "known_errors": ["Against 15 barriers of small molecules on Ru, Rh, Ir and NiAl, derived from measurements (three are those of functionals that match molecular beams, one of them RPBE), the mean absolute error was 0.41 eV (46% of the mean size) in rev-vdW-DF2, 0.50 (55%) in r²SCAN+rVV10, 0.35 (39%) in optB88-vdW and 0.16 (18%) in RPBE. On average rev-vdW-DF2 put the 7 from the gas 0.56 eV (77%) too low, the 5 splittings on the surface 0.29 eV (31%) too low and the 3 recombinations 0.28 eV (22%) too high. In rev-vdW-DF2, 29 differences between them of over 0.2 eV (0.87 on average) were 58% off, and 86% had the right sign. So rev-vdW-DF2 missed our pass mark (0.2 eV and 25%, with differences under 50% off and 85% right in sign). RPBE met it. Trends between faces are barely tested. No measured case had a halogen, a precursor or a large ligand, or was on Mo or a silicide.", "In all 26 whole reactions that were checked against tabulated enthalpies (of metal halides, carbonyls and RuO₄), all four methods put the way from the gaseous precursor to the film too far uphill, by a mean 1.6 to 1.9 eV a molecule (47% to 57% of the mean size). Their spread doesn't show this error, and how it's shared among the steps is unknown.", "A random 162 steps were searched again on PET-MAD alone, about three times as hard and from another seed. In rev-vdW-DF2 its top was over 0.1 eV lower (about 14% of a typical barrier) in 24, and that much higher in 11. Only 10 of the lower ones were converged saddles that lead to the products, and those were at most 0.5 eV lower.", "As a test of the program alone, VASP made r²SCAN+rVV10 single points on the same structures for 1099 steps of smaller fragments without spin. Its barriers differed from our DFT code's by a mean 0.004 eV (0.6% of their mean size), and by at most 0.03."], "outcome": "The top is a saddle that was converged on DFT's forces, with a negative curvature along its mode. DFT relaxations from its two sides gave the structures before and after it. Those could stop at 0.05 eV/Å, so either may be a shelf and no true minimum.", "top_above_the_reactants_eV": {"rev-vdW-DF2": 0.3, "r²SCAN+rVV10": 0.19, "optB88-vdW": 0.32, "RPBE": 0.3, "range": "0.13 eV, 47% of their mean size (0.13 eV without RPBE)"}, "reaction_energy_eV": {"rev-vdW-DF2": -0.1, "r²SCAN+rVV10": -0.25, "optB88-vdW": 0.01, "RPBE": -0.24, "range": "0.26 eV, 173% of their mean size (0.26 eV without RPBE)", "signs": "too near zero to tell"}, "rates": {"about": "By transition-state theory, at kT/h over the highest in free energy of the top and the two sides, with no tunnelling, diffusion or count of equivalent paths. Where two fragments meet, a constant is per site, and is to be multiplied by both coverages. The adsorbate's atoms vibrate harmonically on a rigid slab, with imaginary modes and those under 50 cm⁻¹ raised to that, which understates the entropy of what is loosely bound.", "°C": [200, 300, 400], "forward": {"rev-vdW-DF2_zero_point_change_to_the_top_eV": 0.0, "rev-vdW-DF2_prefactor_over_the_top_at_300_°C_per_s": "3.0e+12", "log10_rate_constant_per_s": {"rev-vdW-DF2": [9.3, 9.9, 10.3], "r²SCAN+rVV10": [10.5, 10.8, 11.1], "optB88-vdW": [9.1, 9.7, 10.1], "RPBE": [9.3, 9.9, 10.3], "range": [1.4, 1.1, 1.0], "range_without_RPBE": [1.4, 1.1, 1.0]}}, "backward": {"rev-vdW-DF2_zero_point_change_to_the_top_eV": 0.0, "rev-vdW-DF2_prefactor_over_the_top_at_300_°C_per_s": "3.0e+12", "log10_rate_constant_per_s": {"rev-vdW-DF2": [8.2, 9.0, 9.5], "r²SCAN+rVV10": [7.7, 8.6, 9.2], "optB88-vdW": [9.2, 9.8, 10.2], "RPBE": [6.7, 7.7, 8.4], "range": [2.5, 2.1, 1.8], "range_without_RPBE": [1.5, 1.2, 1.0]}}}, "in_rev-vdW-DF2": {"apart": {"Al(CH3CH(CH2)CH3)I*": "Al to 1 Al and 1 Cu; I to 1 Al", "Al(CH3CH(CH2)CH3)*": "Al to 5 Al and 1 Cu", "I*": "I to 1 Al and 1 Cu"}, "along_the_path": {"before": {"eV_against_the_top_on_the_structures_mesh": -0.02, "parting_Al1–I15_Å": 2.87, "bonded": "Al to 2 Al and 1 Cu; I to 1 Al"}, "top": {"eV_against_the_top_on_the_structures_mesh": 0.0, "parting_Al1–I15_Å": 3.24, "bonded": "Al to 2 Al and 1 Cu; I to 1 Al"}, "after": {"eV_against_the_top_on_the_structures_mesh": -0.09, "parting_Al1–I15_Å": 4.26, "bonded": "Al to 2 Al and 1 Cu; I to 1 Al and 1 Cu"}}, "at_the_top": {"bonds_to_the_slab_Å": {"Al1–Cu(s)": [2.31], "Al1–Al(s)": [2.88, 3.08], "I15–Al(s)": [2.64]}, "own_bonds_Å": {"Al1–C2": 1.98, "C2–C5": 1.54, "C5–C7": 1.53, "C5–C11": 1.53, "Al1–I15": 3.24}, "bader_charge_e": 0.06, "bader_charges_e": {"Al1": 1.41, "C2": -0.68, "C5": 0.09, "C7": 0.01, "C11": 0.02, "I15": -0.66}, "work_function_eV": {"clean": 4.6, "with_it": 4.24}, "d_band_centre_of_the_bonded_atoms_when_clean_eV": -3.3, "largest_move_of_a_slab_atom_Å": 0.19, "wavenumbers_cm-1": "33i 22 29 46 50 67 75 107 117 135 220 246 277 342 363 484 583 652 789 898 942 946 993 1000 1145 1161 1178 1284 1312 1350 1365 1386 1423 1436 1440 1451 2876 2897 2904 2909 2958 2969 2975 2998 3005", "structure_Å": "Al1 0.00 0.00 1.69; C2 -0.10 0.52 3.60; H3 -1.12 0.93 3.73; H4 -0.07 -0.43 4.18; C5 0.95 1.51 4.13; H6 0.75 1.65 5.21; C7 0.81 2.87 3.45; H8 1.02 2.80 2.37; H9 1.53 3.60 3.87; H10 -0.20 3.28 3.57; C11 2.37 0.96 3.98; H12 2.62 0.81 2.92; H13 2.48 -0.01 4.49; H14 3.11 1.65 4.40; I15 1.50 -2.80 2.32; Al(s) 1.17 1.02 -0.73; Cu(s) -0.91 -0.56 -0.36; Al(s) 0.70 -2.36 -0.16"}}, "run_times": ["a search for a fragment's poses with the learned potential PET-MAD (87 atoms): 931 s on 16 vCPUs (AMD EPYC).", "a search for a step's saddles with the learned potential PET-MAD (87 atoms): 900 s on 16 vCPUs (AMD EPYC).", "rev-vdW-DF2 search for a saddle and its ends in our DFT code, with the learned potential PET-MAD choosing the steps, 2 runs (87 atoms): 513 to 1,095 s each on 16 vCPUs (Intel Xeon).", "rev-vdW-DF2 relaxation of a slab in our DFT code (72 atoms): 53 s on 16 vCPUs (Intel Xeon).", "rev-vdW-DF2 single point on a slab in our DFT code, with a search for lower electronic states, 3 runs (72 to 87 atoms): 18 to 295 s each on 16 vCPUs (AMD EPYC, Intel Xeon).", "r²SCAN+rVV10 single point on a slab in our DFT code, with a search for lower electronic states, 2 runs (72 to 87 atoms): 277 to 322 s each on 16 vCPUs (Intel Xeon).", "optB88-vdW single point on a slab in our DFT code, with a search for lower electronic states, 2 runs (72 to 87 atoms): 32 to 49 s each on 16 vCPUs (AMD EPYC, Intel Xeon).", "RPBE single point on a slab in our DFT code, with a search for lower electronic states, 2 runs (72 to 87 atoms): 27 to 44 s each on 16 vCPUs (AMD EPYC).", "searches for saddles and their ends with a learned potential, and not DFT (87 atoms): 27 s on one shared H100.", "rev-vdW-DF2 force constants of an adsorbate by finite differences in our DFT code, 3 runs (87 atoms): 429 to 812 s each on 16 vCPUs (AMD EPYC, Intel Xeon)."]}